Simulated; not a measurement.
{"defect": "Ge in place of Si", "place": "5.5 Å into the amorphous SiO₂ from interface 2, strained Si₀.₇₅Ge₀.₂₅(110) under SiO₂", "stack": "SiO₂ on strained Si₀.₇₅Ge₀.₂₅(110)", "series": ["Ge on the Si site of amorphous SiO₂ in a stack of SiO₂ on strained Si₀.₇₅Ge₀.₂₅(110), by its depth at interface 2, strained Si₀.₇₅Ge₀.₂₅(110) under SiO₂"], "model": "The clean cell has 231 atoms and is 10.9 × 11.5 Å in the plane. It repeats 19 Å of Si₀.₇₅Ge₀.₂₅ and 12 Å of amorphous SiO₂, with no vacuum. In the plane the Si₀.₇₅Ge₀.₂₅ has r²SCAN's lattice constant of Si (a = 5.444 Å). The alloy has its share of Ge in each plane, at random, but its atoms that bond to the film's anions are all Si, and so are those that bear H. Its band edges are those of a 16-atom cell, which in r²SCAN lay within 0.06 eV (about 10% of the gap) of the mean of six random 64-atom ones. The film is one small, fully bonded network of about 2.3 g/cm³, which stands in for the glass. The channel's atoms with one, two and three bonds to O number 10, 1 and 0 at interface 1, and 10, 0 and 0 at interface 2. The cell has the bonds of a model of SiO₂ on Si(110). That is one of 48 networks that were annealed by switching bonds under a model of springs, with six H atoms on chosen sorts of site. The learned potential PET-MAD relaxed the lowest, and r²SCAN chose among eight for a low energy, a clean gap, a small field in the channel and a usual density. The cell was aged until 47 anneals and pushes with PET-MAD proposed nothing that r²SCAN put 0.01 eV lower. r²SCAN then relaxed its atoms and its period. A real interface has many local structures, and this is only one.", "method": "Plane-wave PAW DFT in our DFT code, with waves that fade out about a cutoff of 510 eV and end at 561, the one k-point (¼, ¼, ¼) and 0.01 eV of Gaussian smearing. The meta-GGA r²SCAN and the screened hybrid HSE06 each relaxed all the atoms, at a fixed lattice. The learned potential PET-MAD, which knows no charge, relaxed 48 starts near this site and proposed 12 forms. Rough neutral single points, and then the relaxed states' orbitals, suggested which charges could be stable with the Fermi level between about -1.6 and 2.5 eV on HSE06's scale below. No charge past ±4 was tried, nor past ±2 in a cell that differs from the clean one only by an O atom or an added H. r²SCAN relaxed the likeliest forms, and some that were built by rule, with the charge 0 or −1. In each charge that it held, it also relaxed any new form among the lowest two that another learned potential found from those forms and 32 or more distortions. That search had two rounds, whose starts and forms are counted together, repeats included. The second had more and other distortions, and handed up to twice as many forms to r²SCAN. HSE06 relaxed the lowest of them and further starts, with the charge 0 or −1. Each charge's lowest state was then solved again, in every functional, with a free spin and a search for lower electronic states. A charge counts only if it stays at the defect. Its periodic images are removed by this study's own solution of Komsa and Pasquarello's model, with a Gaussian charge and a fitted dipole between layers of calculated permittivity, lined up at the far atoms. As a check, HSE06 relaxed each state again in a cell of twice the area, without that search. A layer's band edges are calculated apart, in the same functional on a k-mesh, and lined up by the potential at its inner atoms. They are the bulk material's, and lack a thin layer's confinement, though a monolayer's are those of the lone sheet. A crystal's have r²SCAN's shift from spin–orbit coupling, which nothing else has, and a glass's lie in the tails of its bands. No energy has vibrations or temperature.", "known_errors": "Against 10 measured levels of dangling bonds at Si and SiC under SiO₂, HSE06 was 0.58 eV off on average (28% of the gap). That failed our check, as it did no better between like cases than predicting no change. On Si its +1/0 levels were on average 0.31 eV too low (28%), and its 0/−1 levels 0.13 eV too high (12%). On SiC those of a C adatom over a second-layer C, which may not be the measured centre, were 2.01 eV too high (62%). Against 46 measured levels of main-group defects in bulk crystals, placed in the middle of such stacks' channels, HSE06 gave a value for 43, and was 0.13 eV off on average (7% of the gap). That missed our marks, but beat predicting no change between like cases. Against 24 measured levels of transition metals placed likewise, HSE06 was 0.18 eV off on average (13% of the gap). That passed our check. Against 9 measured levels in insulators, which are less surely assigned, HSE06 gave a value for 7, and was 0.54 eV off on average (8% of the insulator's calculated gap), mostly too low. That missed our marks, but beat predicting no change between like cases. Against 36 measured valence offsets at insulators, HSE06 was 0.73 eV off on average (36% of their size), mostly too low. That missed our marks, but beat predicting no change between like cases. HSE06's isotropic hyperfine couplings were a median of 22% from 9 measured ones. That missed our marks, but beat predicting no change between like cases. A 4×4 k-mesh moved r²SCAN's formation energies of seven defects by up to 0.03 eV (about 1%) in a stack on Si that is 12 Å wide, and a Si vacancy's by 0.18 eV (about 5%) in one of 11 Å. The search for forms had one round unless the method says two, and it can miss a lower one, above all in a glass. After one round, a harder search put some charge over 0.1 eV lower in r²SCAN in 18 of 70 random defects, by 0.55 eV on average (19% of those formation energies) and up to 1.3. After two, a third round did so in 8 of 50 others, by 0.47 eV on average (23% of those formation energies) and up to 1.0. A state with fewer than two unpaired electrons had our DFT code's light search for lower electronic states, and its standard one lowered none of 180 such states. In 139 defects, VASP's r²SCAN levels on the same structures differed by 0.02 eV on average (0.8% of the first layer's HSE06 gap).", "notes": ["None of the other charges that were tried gave HSE06 a deep level in that range. This cell can't show a shallow level.", "The defect may have further levels in its own layer's wider gap, since a charge whose orbital lies in the bands of Si₀.₇₅Ge₀.₂₅ can't be kept on it here."], "conventions": "Edges, levels and orbitals count from each functional's own valence edge of Si₀.₇₅Ge₀.₂₅, where that layer comes nearest to the defect. A formation energy has the Fermi level there, and exchanges atoms with Ge and Si. A solid element has its r²SCAN structure, a dense k-mesh, and no spin unless it's Cr, Mn, Fe, Co or Ni. Atoms keep their numbers in the clean stack. The near atoms' places count from the defect's centre, with z across the layers. Each is at its periodic image nearest that, so a bond may cross the cell's edge. An IAO charge is an atom's charge in our DFT code's intrinsic atomic orbitals.", "the_site_in_the_clean_stack_in_HSE06": {"atoms": [{"atom": "Si131", "bonds_angstrom": ["O 1.607", "O 1.616", "O 1.622", "O 1.626"], "bond_angles_degrees": [105.6, 108.7, 110.1, 110.4, 110.7, 111.2], "iao_charge": 1.83}]}, "band_edges_eV": {"HSE06": {"Si₀.₇₅Ge₀.₂₅": {"valence": 0.0, "conduction": 0.9}, "amorphous SiO₂": {"valence": -3.86, "conduction": 3.61}}, "HISS": {"Si₀.₇₅Ge₀.₂₅": {"valence": 0.0, "conduction": 1.16}, "amorphous SiO₂": {"valence": -4.37, "conduction": 4.17}}, "TASK": {"Si₀.₇₅Ge₀.₂₅": {"valence": 0.0, "conduction": 0.82}, "amorphous SiO₂": {"valence": -3.61, "conduction": 4.88}}, "r²SCAN": {"Si₀.₇₅Ge₀.₂₅": {"valence": 0.0, "conduction": 0.55}, "amorphous SiO₂": {"valence": -3.26, "conduction": 3.11}}, "G₀W₀ from HSE06, in the bulk crystal, on HSE06's scale, with no like correction to the defect's levels": {"known_error": "G₀W₀'s edges aren't shown to be better than the hybrids'. It has no vertex terms or vibrations, its gap of Si is 1.41 eV, or 26% over the 1.12 measured at room temperature, and a start from r²SCAN made seven crystals' gaps 6 to 15% narrower.", "Si₀.₇₅Ge₀.₂₅": {"valence": -0.55, "conduction": 0.61}}}, "lowest held charges as the Fermi level rises through the gap of Si₀.₇₅Ge₀.₂₅": {"HSE06": ["0"], "HISS": ["0"], "TASK": ["0"], "r²SCAN": ["0"]}, "charge_states": [{"charge": "0", "formation_energy_eV": {"HSE06": 3.72, "HISS": 3.94, "r²SCAN": 3.8}, "in_HSE06": {"net_spin_moment_mu_B": 0, "atoms": [{"atom": "Ge232", "bonds_angstrom": {"O203": 1.726, "O230": 1.732, "O165": 1.739, "O178": 1.742}, "bond_angles_degrees": [103.5, 109.4, 109.5, 109.8, 111.2, 113.0], "iao_charge": 1.7}], "new_bonds_angstrom": {"O165–Ge232": 1.74, "O178–Ge232": 1.74, "O203–Ge232": 1.73, "O230–Ge232": 1.73}, "largest_move_of_a_host_atom_angstrom": {"within 5 Å": 0.15, "beyond": 0.06}, "included_correction_for_periodic_images_eV": 0.0, "near_atoms_angstrom": {"Ge232": [0.0, 0.0, 0.0], "O203": [0.86, 1.24, 0.84], "O230": [0.43, -1.55, 0.65], "O165": [0.55, 0.16, -1.64], "O178": [-1.71, 0.33, 0.08], "Si150": [0.83, 1.67, -2.18], "Si158": [0.28, -2.94, -0.17], "O209": [-0.67, -2.6, -1.45], "Si147": [0.46, 2.64, 1.54], "Si134": [-2.86, 0.37, 1.21], "O160": [-0.43, 2.57, -1.77], "O215": [-0.78, 3.32, 0.75], "O210": [2.19, 2.28, -1.54], "O181": [-2.74, -0.91, 2.15], "O187": [-2.66, 1.63, 2.19], "O169": [0.23, 2.23, 3.09], "Si140": [-1.25, 3.56, -0.78]}}, "change of HSE06's formation energy in a cell of twice the area, eV": 0.0}], "to_add_to_HSE06's_formation_energies_eV": {"with Si from amorphous SiO₂ that is in equilibrium with the element O": -8.58}, "charges_tried_and_not_held": {"HSE06": {"−1": "an electron lay in the stack's own empty states, wholly or in part"}, "r²SCAN": {"−1": "an electron lay in the stack's own empty states, wholly or in part"}}, "agreement_of_the_functionals": {"formation_energies_of_one_sign": "1 of 1"}, "run_times": ["r²SCAN relaxation in our DFT code (231 atoms): 51 s on 16 vCPUs (AMD EPYC).", "search of the defect's forms with the learned potential PET-MAD, 2 runs (231 atoms): 136 to 266 s each on 16 vCPUs (AMD EPYC, Intel Xeon).", "r²SCAN single point with a search for lower states in our DFT code (231 atoms): 155 s on 16 vCPUs (AMD EPYC).", "r²SCAN rough single points on the proposed forms in our DFT code, 4 runs (231 atoms): 55 to 125 s each on 16 vCPUs (AMD EPYC 9755, Intel Xeon 6975P-C).", "r²SCAN relaxation in our DFT code, 4 runs (231 atoms): 10 to 24 s each on one H100.", "relaxations with a learned potential, and not DFT, 2 runs (231 atoms): 5 to 7 s each on one shared H100.", "r²SCAN single point with a search for lower states in our DFT code (231 atoms): 12 s on one H100.", "HSE06 relaxation in our DFT code (231 atoms): 279 s on 16 vCPUs (AMD EPYC).", "HSE06 single point with a search for lower states in our DFT code (231 atoms): 31 s on one H200.", "HSE06 relaxation in our DFT code, 3 runs (231 to 462 atoms): 17 to 52 s each on one H100.", "HSE06 single point with a search for lower states in our DFT code (231 atoms): 34 s on one H100.", "HISS single point with a search for lower states in our DFT code (231 atoms): 52 s on one H100.", "HISS single point with a search for lower states in our DFT code (231 atoms): 48 s on one H200.", "TASK single point with a search for lower states in our DFT code (231 atoms): 13 s on one H100.", "TASK single point with a search for lower states in our DFT code (231 atoms): 124 s on 16 vCPUs (AMD EPYC).", "HSE06 relaxation in our DFT code (462 atoms): 39 s on one H200."]}